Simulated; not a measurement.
{"material": "amorphous SiO₂/largely crystalline HfO₂ with an oxide layer of 50% Cs and 50% Hg", "family": "dipole layers between amorphous silica and largely crystalline hafnia", "design": {"dopant": "Hg", "codopant": "Cs", "share": 50}, "added_cations_1e14_per_cm2": {"Cs": 3.63, "Hg": 3.63}, "method": "Learned potentials made this structure. NEP89 quenched the two films, and PET-MAD relaxed them, and then, with every mass set to 25 u, melted the middle of the stack at 5000 K, held it at 3200 K for 4.5 ps, cooled it to 1400 K in 9 ps and then to 100 K, and relaxed it. r²SCAN at 500 eV (PAW, Γ point, dipole correction) then relaxed it for up to 12 steps, towards 0.12 eV/Å. Atoms tagged 0 stayed where the potentials put them, and those tagged 2 moved as one body. The undoped stacks' and crystalline oxides' values were calculated beforehand in the DFT code, with the same PAW files. A threshold shift is the vacuum step of a blank, which is the same stack with a layer of HfO₂, less this stack's.", "check_against_measurements": "This method missed its check: for six elements, differences between mean shifts were 0.32 V off, where 0.25 was allowed and predicting no change gives 0.44. That supports a large change's direction, and not its size. The other quantities are unchecked. No measured shift was compared for Cs. No measured shift was compared for Hg.", "limits": "There is no silicon channel, gate metal or fixed charge, and the layer was put at the interface by hand. The potentials have no explicit long-range electrostatics. PET-MAD's energies favour large dipoles more than r²SCAN's do, so it probably exaggerates differences between layers. The slab's free faces can set its gap. The melt's height is fixed by an assumed volume for each oxide, which the added thickness mostly repeats.", "note": "This is one small glass. Its step scatters from glass to glass by 0.6 to 1.2 V, depending on the layer, so only the mean of many is a prediction. A state's shares are as the DFT code divides it among the atoms, and another division would give other shares.", "zero_of_the_shifts": "The blank only adds HfO₂ to HfO₂, which should shift nothing, yet its vacuum step lies 0.26 ± 0.05 V from that of the stack with no layer, for an unknown cause. So the zero of these shifts is unsure by about that much, and those from the blank were mostly more negative than the measured ones.", "threshold_shift_of_all_cells_V": {"mean": -1.656, "standard_error": 0.107, "cells": 99, "mean_from_the_stack_with_no_layer": -1.392}, "r2SCAN": {"vacuum_step_hafnia_less_silica_eV": 0.354, "slab_gap_eV": 1.959, "highest_filled_state_shares": {"O": 0.94, "Si": 0.0, "Hf": 0.02, "Cs": 0.03, "Hg": 0.01}, "lowest_empty_state_shares": {"O": 0.38, "Si": 0.0, "Hf": 0.02, "Cs": 0.04, "Hg": 0.56}, "threshold_shift_V": -1.128, "largest_force_left_eV_per_angstrom": 0.061, "dopants": {"Cs": {"effective_coordination_number": 4.61, "oxygen_bond_angstrom": 3.001, "share_of_its_oxygens_on_Si": 0.15, "share_of_its_oxygens_on_Hf": 0.69}, "Hg": {"effective_coordination_number": 3.09, "oxygen_bond_angstrom": 2.411, "share_of_its_oxygens_on_Si": 0.5, "share_of_its_oxygens_on_Hf": 0.33}}, "Si_O_Si_bridges": 48, "oxygens_on_one_Si": 1, "O_O_bonds": 2}, "structure_from_the_learned_potentials": {"cell_angstrom": [10.5, 10.5, 30.0], "elements": "O O O O O O Si O O O O Si O Si O O O O O O Si Si O O O Si O O Si Si O O Si O O O Si Si O O O Si O Si O Si O O O O O Si Si Si O O Si Si O Si O Si O Si O O O Si O O O Si O O O Hf O O O Hf Hf Hf O O O Hf Hf O O O O O O O O O O O Hf O O Hf O Hf O Hf O O Hf Hf O O Hf O O Hf Hf Hf O O O O O Hf Hf Hf O O O O O O Hf O O O Hf Hf O O Hf Hf O O Cs Cs Hg O O Cs Cs Hg Hg Hg O O O O", "tags": "10001101011011010100010001101011110100110100101110011000110110110010001012112222121121221212222111111221211221212112211222212111121221121112221211111111111111", "positions_angstrom": [[0.257, 5.618, 12.662], [0.661, 9.747, 8.27], [6.392, 0.08, 6.005], [7.056, 6.276, 7.894], [9.18, 1.143, 11.911], [6.576, 4.424, 9.748], [3.548, 4.322, 8.516], [3.062, 0.483, 11.782], [1.014, 5.761, 5.647], [1.801, 9.165, 10.687], [6.197, 7.945, 12.86], [2.032, 4.522, 5.946], [4.206, 6.685, 11.805], [6.563, 9.333, 10.045], [0.21, 8.219, 6.152], [8.591, 2.107, 9.555], [8.786, 9.761, 6.994], [3.631, 5.345, 9.743], [6.623, 9.384, 8.419], [3.448, 2.837, 9.164], [7.683, 5.137, 8.825], [4.721, 8.185, 12.078], [4.848, 4.446, 7.547], [6.923, 8.059, 6.069], [3.56, 4.6, 5.294], [10.328, 6.067, 9.605], [5.019, 4.193, 11.806], [0.083, 6.417, 8.058], [1.563, 10.263, 9.536], [8.781, 2.547, 8.019], [7.509, 8.111, 10.624], [2.543, 4.597, 12.064], [2.108, 9.606, 12.25], [7.235, 2.843, 11.715], [0.452, 0.403, 5.891], [0.661, 4.769, 10.172], [10.4, 6.648, 6.448], [6.131, 1.59, 6.572], [0.098, 7.266, 10.648], [8.936, 7.522, 12.757], [1.228, 3.154, 5.497], [0.963, 4.449, 11.741], [7.602, 1.926, 7.131], [0.953, 1.858, 6.458], [0.883, 0.236, 12.828], [5.069, 4.354, 5.94], [8.765, 5.745, 9.843], [5.108, 8.973, 10.698], [4.019, 6.045, 17.166], [2.431, 1.623, 7.067], [10.278, 2.245, 7.512], [0.3, 1.33, 11.76], [7.964, 1.581, 10.94], [3.51, 1.493, 8.259], [5.62, 2.829, 5.62], [5.017, 1.381, 7.725], [7.484, 7.276, 12.034], [6.571, 4.288, 11.362], [8.871, 6.285, 5.962], [3.841, 5.216, 11.336], [0.739, 1.01, 10.23], [7.275, 6.494, 6.303], [7.199, 5.652, 12.008], [0.013, 7.232, 12.274], [2.263, 4.556, 7.558], [8.531, 4.134, 7.887], [7.013, 0.295, 10.659], [10.399, 9.663, 6.824], [6.222, 5.468, 5.548], [3.064, 0.186, 9.068], [1.05, 8.263, 12.934], [7.186, 9.444, 6.884], [3.97, 9.378, 20.973], [4.035, 10.35, 24.694], [7.448, 9.312, 20.366], [9.233, 8.249, 20.499], [9.272, 2.704, 22.692], [7.532, 7.91, 24.648], [7.538, 10.353, 24.697], [5.783, 3.951, 24.276], [5.806, 2.874, 20.508], [7.534, 1.293, 23.172], [2.173, 4.379, 18.935], [7.596, 1.554, 20.909], [4.033, 2.658, 24.644], [0.585, 0.289, 19.502], [4.038, 6.538, 23.171], [9.285, 0.174, 22.883], [4.0, 6.809, 20.888], [4.032, 5.101, 24.702], [2.287, 1.56, 19.076], [2.278, 2.697, 22.691], [0.538, 5.097, 24.706], [9.28, 7.951, 22.691], [5.787, 0.175, 22.879], [5.944, 4.272, 18.948], [4.003, 2.875, 14.782], [9.27, 4.366, 19.032], [2.318, 2.985, 20.524], [7.574, 6.846, 21.08], [0.55, 4.084, 20.881], [5.787, 9.203, 24.269], [5.78, 2.701, 22.688], [4.027, 5.576, 19.161], [7.533, 5.102, 24.706], [9.295, 2.938, 20.59], [8.024, 0.949, 17.009], [0.528, 2.655, 24.647], [9.282, 3.952, 24.281], [5.702, 8.21, 20.469], [5.786, 5.422, 22.887], [4.045, 1.575, 21.041], [7.535, 6.541, 23.176], [7.538, 4.07, 20.952], [9.474, 1.627, 19.073], [2.288, 9.2, 24.269], [0.538, 6.535, 23.174], [7.744, 0.418, 19.0], [0.501, 6.807, 21.053], [2.294, 7.947, 22.684], [7.527, 2.659, 24.649], [4.042, 7.908, 24.642], [9.286, 5.425, 22.894], [2.261, 8.187, 20.57], [4.034, 1.289, 23.169], [0.505, 5.539, 19.49], [0.514, 9.326, 20.896], [2.244, 9.588, 19.005], [0.558, 1.564, 21.074], [0.543, 7.906, 24.641], [5.188, 9.261, 18.783], [2.286, 5.419, 22.884], [9.286, 9.204, 24.274], [9.481, 9.626, 18.887], [3.479, 2.139, 15.951], [0.536, 10.346, 24.7], [7.558, 5.496, 19.57], [3.989, 0.229, 19.47], [4.063, 4.05, 20.618], [2.283, 0.171, 22.88], [0.534, 1.287, 23.174], [2.284, 3.951, 24.277], [2.127, 6.855, 19.051], [5.787, 7.95, 22.684], [6.362, 3.182, 16.317], [6.885, 7.617, 16.418], [6.19, 0.241, 14.066], [9.249, 6.83, 19.055], [7.146, 10.27, 17.084], [9.895, 10.03, 15.309], [1.864, 4.566, 15.814], [3.572, 1.744, 13.166], [3.665, 0.005, 16.08], [3.582, 8.033, 16.824], [0.589, 2.916, 12.136], [3.522, 8.86, 12.924], [5.93, 6.736, 19.099], [5.754, 1.411, 19.056]]}, "structure_after_r2SCAN": {"cell_angstrom": [10.5, 10.5, 30.0], "elements": "O O O O O O Si O O O O Si O Si O O O O O O Si Si O O O Si O O Si Si O O Si O O O Si Si O O O Si O Si O Si O O O O O Si Si Si O O Si Si O Si O Si O Si O O O Si O O O Si O O O Hf O O O Hf Hf Hf O O O Hf Hf O O O O O O O O O O O Hf O O Hf O Hf O Hf O O Hf Hf O O Hf O O Hf Hf Hf O O O O O Hf Hf Hf O O O O O O Hf O O O Hf Hf O O Hf Hf O O Cs Cs Hg O O Cs Cs Hg Hg Hg O O O O", "tags": "10001101011011010100010001101011110100110100101110011000110110110010001012112222121121221212222111111221211221212112211222212111121221121112221211111111111111", "positions_angstrom": [[0.249, 5.615, 12.64], [0.661, 9.747, 8.27], [6.392, 0.08, 6.005], [7.056, 6.276, 7.894], [9.184, 1.123, 11.883], [6.565, 4.432, 9.73], [3.548, 4.322, 8.516], [3.084, 0.477, 11.779], [1.014, 5.761, 5.647], [1.813, 9.161, 10.683], [6.206, 7.953, 12.839], [2.032, 4.522, 5.946], [4.207, 6.687, 11.813], [6.562, 9.333, 10.047], [0.21, 8.219, 6.152], [8.597, 2.099, 9.544], [8.786, 9.761, 6.994], [3.63, 5.361, 9.728], [6.623, 9.384, 8.419], [3.448, 2.837, 9.164], [7.683, 5.137, 8.825], [4.73, 8.191, 12.08], [4.848, 4.446, 7.547], [6.923, 8.059, 6.069], [3.56, 4.6, 5.294], [10.327, 6.064, 9.607], [5.015, 4.193, 11.765], [0.083, 6.417, 8.058], [1.565, 10.261, 9.542], [8.781, 2.547, 8.019], [7.516, 8.114, 10.607], [2.537, 4.599, 12.036], [2.12, 9.602, 12.251], [7.256, 2.857, 11.68], [0.452, 0.403, 5.891], [0.651, 4.759, 10.159], [10.4, 6.648, 6.448], [6.131, 1.59, 6.572], [0.099, 7.271, 10.634], [8.938, 7.505, 12.733], [1.228, 3.154, 5.497], [0.953, 4.441, 11.734], [7.602, 1.926, 7.131], [0.953, 1.858, 6.458], [0.908, 0.231, 12.809], [5.069, 4.354, 5.94], [8.762, 5.746, 9.841], [5.107, 8.961, 10.683], [4.797, 6.656, 16.884], [2.431, 1.623, 7.067], [10.278, 2.245, 7.512], [0.301, 1.321, 11.761], [7.968, 1.574, 10.929], [3.51, 1.493, 8.259], [5.62, 2.829, 5.62], [5.017, 1.381, 7.725], [7.486, 7.281, 12.02], [6.57, 4.292, 11.344], [8.871, 6.285, 5.962], [3.837, 5.225, 11.327], [0.748, 1.011, 10.226], [7.275, 6.494, 6.303], [7.194, 5.652, 12.002], [0.016, 7.23, 12.264], [2.263, 4.556, 7.558], [8.531, 4.134, 7.887], [7.004, 0.302, 10.634], [10.399, 9.663, 6.824], [6.222, 5.468, 5.548], [3.064, 0.186, 9.068], [1.069, 8.249, 12.915], [7.186, 9.444, 6.884], [4.775, 10.386, 20.705], [4.845, 11.383, 24.408], [8.238, 10.306, 20.054], [10.039, 9.253, 20.214], [10.082, 3.736, 22.407], [8.342, 8.943, 24.363], [8.347, 11.385, 24.411], [6.593, 4.984, 23.991], [6.632, 3.846, 20.236], [8.344, 2.325, 22.886], [2.976, 5.365, 18.712], [8.404, 2.561, 20.622], [4.843, 3.69, 24.358], [1.39, 1.302, 19.245], [4.848, 7.57, 22.885], [10.095, 1.206, 22.597], [4.786, 7.811, 20.594], [4.842, 6.133, 24.416], [3.098, 2.566, 18.796], [3.088, 3.73, 22.406], [1.348, 6.13, 24.421], [10.09, 8.984, 22.405], [6.597, 1.207, 22.594], [6.758, 5.232, 18.664], [4.402, 3.104, 14.447], [10.088, 5.364, 18.748], [3.116, 3.981, 20.261], [8.386, 7.856, 20.775], [1.339, 5.101, 20.622], [6.597, 10.235, 23.983], [6.59, 3.733, 22.403], [4.888, 6.488, 18.922], [8.343, 6.135, 24.42], [10.1, 3.94, 20.303], [8.825, 1.799, 16.689], [1.338, 3.688, 24.361], [10.092, 4.985, 23.995], [6.487, 9.207, 20.168], [6.596, 6.454, 22.601], [4.862, 2.585, 20.754], [8.344, 7.573, 22.891], [8.351, 5.08, 20.664], [10.272, 2.618, 18.781], [3.098, 10.232, 23.984], [1.348, 7.567, 22.888], [8.544, 1.396, 18.707], [1.325, 7.832, 20.752], [3.104, 8.979, 22.399], [8.337, 3.692, 24.364], [4.852, 8.941, 24.356], [10.096, 6.458, 22.609], [3.07, 9.189, 20.28], [4.844, 2.321, 22.883], [1.311, 6.532, 19.227], [1.328, 10.344, 20.625], [3.04, 10.597, 18.727], [1.365, 2.595, 20.785], [1.353, 8.938, 24.355], [5.925, 10.223, 18.486], [3.096, 6.452, 22.598], [10.095, 10.236, 23.989], [10.303, 10.617, 18.627], [3.985, 2.639, 15.781], [1.346, 11.379, 24.414], [8.372, 6.489, 19.286], [4.791, 1.22, 19.2], [4.89, 5.035, 20.362], [3.093, 1.204, 22.595], [1.344, 2.32, 22.888], [3.094, 4.984, 23.991], [2.93, 7.863, 18.714], [6.597, 8.982, 22.399], [6.781, 3.858, 16.082], [7.294, 8.381, 16.126], [6.603, 0.705, 14.082], [10.063, 7.837, 18.756], [7.962, 11.097, 16.845], [10.564, 10.224, 15.734], [2.534, 5.077, 15.719], [3.736, 1.78, 13.071], [3.94, 0.525, 15.983], [3.975, 8.541, 16.559], [0.57, 2.912, 12.119], [3.526, 8.862, 12.916], [6.706, 7.698, 18.816], [6.568, 2.382, 18.773]]}, "run_times": ["melt and quench of 2 cells with the learned potential PET-MAD, 64 runs (158 atoms): 2,548 to 8,130 s each on 4 vCPUs (AMD EPYC, Intel Xeon).", "r²SCAN relaxation, 119 runs (158 atoms): 164 to 1,508 s each on 16 vCPUs (AMD EPYC, Intel Xeon).", "HSE06 single point, 3 runs (158 atoms): 474 to 675 s each on 16 vCPUs (AMD EPYC)."]}